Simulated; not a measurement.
{"formula": "Cs5Sb2Br2", "space_group": "Cmce", "property": "Mössbauer parameters", "of": {"nucleus": "121Sb"}, "method": {"name": "r²SCAN+rVV10", "program": "dft", "known_error": "In our tests its isomer shifts missed 16 measured ones by 0.5 mm/s on average, and its quadrupole couplings missed 83 measured ones of various elements, three of them Sb's, by 10% in the median."}, "notes": ["The parameters are for atoms at rest. Velocities are for the γ ray of 37.13 keV. The coupling is eQVzz, for the ground level's tabulated quadrupole moment Q of −543 mb (Stone, IAEA, INDC(NDS)-0833, 2021).", "The hyperfine field rests on the calculated magnetic order, leaves out its orbital and dipolar parts, and isn't given as a value. At Sb in Pd₂MnSb it was 15% too large (Phys. Rev. C 13, OSTI 7362589).", "The isomer shift is against InSb, from the density at the nucleus by a straight line that is fitted to the measured shifts of 16 sites. In our tests that line put InSb itself at +0.47 mm/s, and not at zero. How well it ranks similar crystals hasn't been tested.", "Spin–orbit coupling is left out, which can move the gradients at and beside Sb. In our tests it moved some heavy elements' by next to nothing, and Bi's in Bi₂Se₃ by over half.", "The gradients are those of the magnetic state, whose order, uneven filling of the orbitals or slight distortion can give a site a gradient or an asymmetry that the structure's symmetry forbids.", "The remaining notes are on the crystal's structure and ground state.", "r²SCAN+rVV10 can choose the wrong magnetic order, or give one to a crystal that really has none."], "caution": "The crystal's structure or ground state is in some doubt; see the notes after the results.", "values": {"sites": {"Sb": {"isomer_shift_mm_per_s": -0.08, "quadrupole_coupling_mm_per_s": 16.02, "Vzz_1e21_V_per_m2": -36.5, "asymmetry": 0.49, "Vzz_axis": "along a", "contact_hyperfine_field_T": null}}}, "structure": {"cell": {"a": 18.934, "b": 9.42, "c": 9.451}, "sites": [["Cs", "4a", 0, 0, 0], ["Cs", "16g", 0.1463, 0.1754, 0.3269], ["Sb", "8f", 0, 0.104, 0.6043], ["Br", "8d", 0.2022, 0, 0]], "relaxed_in": "r²SCAN+rVV10", "starting_structure": "a calculated one from the Alexandria database"}, "ground_state": {"method": "r²SCAN+rVV10", "program": "dft", "energy_above_hull_meV_per_atom": 29, "magnetic_order": "antiferromagnetic"}, "notes_on_the_results": {"notes": ["At Sb the calculation gives a contact hyperfine field of size 7.1 to 7.7 T.", "By Löwdin's projections, Sb's valence shell holds 1.63 s and 3.62 p electrons, of which the p orbital along the axis of Vzz holds 1.49 electrons, and the two across it 1.07 each on average. These counts move charge from anions to cations, so they compare only between sites with like neighbours, and to about 0.03 electron. In our tests such counts followed large changes of a gradient, but not always those of about 10%. In a few test crystals an s electron was worth about −19 mm/s of shift, and a p electron +1.", "The remaining notes are on the crystal's structure and ground state.", "The ground state's band edges weren't searched for again with spin–orbit coupling, so its gap with that may be too wide.", "In r²SCAN+rVV10, a gap as narrow as this crystal's is often half the real one, or less."]}, "run_times": {"this_property": ["r²SCAN+rVV10 single point with electric field gradients (36 atoms, 72 k-points, spin-polarised): 6.2 min on 16 vCPUs (AMD EPYC).", "r²SCAN+rVV10 single point (36 atoms, 72 k-points, spin-polarised): 28 min on 16 vCPUs (Intel Xeon).", "Together these used 9.2 vCPU-hours."]}}